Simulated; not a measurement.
{"formula": "SrCuO2(O2)", "space_group": "P-1", "property": "surface energy and band edges", "of": {"face": "(0 0 1)", "termination": "O, with O at 0.39 Å and SrO at 0.60 Å beneath it as cut"}, "method": {"name": "r²SCAN on a slab, with HSE06 for the band edges that are marked so", "program": "dft", "known_error": "Magnets with a gap are untested, and on ten faces of other crystals ionisation energies were on average 0.8 eV too low in r²SCAN and 0.4 eV off in HSE06, and up to 1.7 and 1.1 too low."}, "notes": ["The slab was started in the crystal's magnetic order, and no other was tried at the face.", "The cut breaks 7.9 Sr–O (2.54 Å) bonds per nm², for the two new faces together.", "The slab's atoms weren't shaken in DFT, so any distortion that orders the orbitals at the face may have been missed. In our tests with a U on six faces whose ions have a choice of orbitals, shaking lowered two surface energies, by 12 and 23%.", "The slab is bare and stoichiometric. A learned potential (PET-OMat) chose its cut and starting positions, from which r²SCAN relaxed it, with its middle held. A reconstruction may have been missed.", "The remaining notes are on the crystal's structure and ground state.", "r²SCAN can choose the wrong magnetic order, or give one to a crystal that really has none."], "caution": "Some of these results are doubtful; see the notes after them.", "values": {"surface_energy_J_per_m2": 0.39, "ionisation_energy_eV": 5.2, "electron_affinity_eV": 4.2, "ionisation_energy_hse06_eV": 6.26, "electron_affinity_hse06_eV": 3.5, "gap_at_face_eV": 1.0, "tensile_surface_stress_averaged_over_directions_N_per_m": 0.4, "outer_atoms_move_out_from_slab_middle_A": {"O": 0.16}}, "structure": {"cell": {"a": 4.476, "b": 5.661, "c": 6.469, "alpha": 76.23, "beta": 87.42, "gamma": 86}, "sites": [["Sr", "2i", 0.217, 0.0728, 0.2131], ["Cu", "2i", 0.1937, 0.3979, 0.655], ["O", "2i", 0.0692, 0.707, 0.5089], ["O", "2i", 0.269, 0.1007, 0.8158], ["O", "2i", 0.2882, 0.5942, 0.1216], ["O", "2i", 0.4896, 0.5389, 0.7782]], "relaxed_in": "r²SCAN", "starting_structure": "a calculated one from the Alexandria database", "slab": {"atoms": 36, "thickness_A": 18.8, "surface_cell": {"a": 4.48, "b": 5.66, "gamma": 86.0}}}, "ground_state": {"method": "r²SCAN", "program": "dft", "energy_above_hull_meV_per_atom": 91, "magnetic_order": "antiferromagnetic"}, "notes_on_the_results": {"notes": ["Those differ slightly, which adds to the error of any difference between the runs, and can by itself fail a check.", "The remaining notes are on the crystal's structure and ground state.", "Against the structure on which the magnetic orders were first compared, the lowest one's relaxation strains the crystal by up to 3.5% and shifts atoms by up to 0.12 Å.", "Where a spin is spread over several atoms, as here, the gap in r²SCAN was typically about half of HSE06's in our tests."]}, "run_times": {"this_property": ["The learned potential PET-OMat, first guess at the structure, which DFT may not use (12 atoms): 12 s on 4 vCPUs (Intel Xeon).", "The learned potential PET-OMat, screening and relaxations of candidate slabs, 3 runs (at most 96 atoms): from 78 s (1 face) to 5.7 min (15 faces) on 16 vCPUs, summing to 8.3 min.", "r²SCAN relaxation in a fixed cell, 5 runs (spin-polarised, cell with vacuum): from 32 s (24 atoms, 12 k-points, 6 steps) to 2.1 min (60 atoms, 16 k-points, 4 steps) on 16 vCPUs (AMD EPYC), summing to 6.3 min.", "r²SCAN single point, 11 runs (spin-polarised): from 14 s (24 atoms, 9 k-points, cell with vacuum) to 1.9 min (60 atoms, 25 k-points, cell with vacuum) on 16 vCPUs, summing to 8.2 min.", "r²SCAN single point (12 atoms, 80 k-points, spin-polarised): 31 s on 4 vCPUs (AMD EPYC).", "r²SCAN single point with band energies, 3 runs (spin-polarised, cell with vacuum): from 95 s (36 atoms, 20 k-points, bands at 46 k-points) to 3.5 min (60 atoms, 28 k-points, bands at 35 k-points) on 16 vCPUs (AMD EPYC), summing to 8.4 min.", "r²SCAN single point with band energies (12 atoms, 48 k-points, bands at 1 k-point, spin-polarised): 23 s on 4 vCPUs (AMD EPYC).", "HSE06 single point with band energies (12 atoms, 48 k-points, bands at 3 k-points, spin-polarised): 47 s on 16 vCPUs (AMD EPYC).", "HSE06 single point, 3 runs (spin-polarised, cell with vacuum): from 81 s (24 atoms, 9 k-points) to 3.0 min (36 atoms, 12 k-points) on 16 vCPUs (AMD EPYC), summing to 6.9 min.", "r²SCAN relaxation in a fixed cell (36 atoms, 9 k-points, spin-polarised, cell with vacuum, 9 steps): 7.7 min on 16 vCPUs (AMD EPYC).", "Together these used 13 vCPU-hours.", "These runs were for 3 cuts of its faces together."]}}